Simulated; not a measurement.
{"defect": "a vacancy of O", "place": "8.9 Å from the electrode's outer plane at interface 2, in the orthorhombic Hf₀.₅Zr₀.₅O₂", "stack": "orthorhombic Hf₀.₅Zr₀.₅O₂ between W(001) electrodes with 6.0 more O per nm²", "series": ["A vacancy of O (3-fold in the interior), in a stack of orthorhombic Hf₀.₅Zr₀.₅O₂ between W(001) electrodes with 6.0 more O per nm², by its depth", "A vacancy of O in the middle of the oxide, for orthorhombic Hf₀.₅Zr₀.₅O₂ between electrodes, by the electrode"], "model": "The clean cell has 274 atoms and an area of 133 Å², with sides of 11.4 and 11.7 Å. It repeats the electrode and the oxide with no vacuum, so it's a shorted capacitor with two interfaces, whose outer planes of metal are 18.6 Å apart. The electrode is 6 atomic planes of bcc W(001). It's strained by +3.0% and −1.2% in the plane, to fit the oxide, which has r²SCAN's lattice. The oxide has 8 O atoms beyond its formula for each interface. Its interior is polarised across the layers, from interface 2 towards interface 1, and its planes of Hf and Zr alternate. From interface 1 to 2, its planes of 10 cations have 18, 20, 20, 20, 20, 20 and 18 O atoms before, between and after them. The learned potential PET-MAD annealed its faces from 2200 K, with springs that kept the electrode whole and the layers from mixing. r²SCAN took the lowest of 3 such stacks, tried 14 local disturbances on it (none of the last round lowered it by over 0.06 eV), and relaxed its atoms and period. It is one model, and a real interface has many structures. ", "method": "Plane-wave PAW DFT, with waves that fade out about a cutoff of 510 eV and end at 561, a shifted 2×2×1 k-mesh and 0.2 eV of Gaussian smearing, extrapolated to none. The meta-GGA r²SCAN and the screened hybrid HSE06 each relaxed all the atoms, and the meta-GGA LAK is a single point on r²SCAN's structures. Each functional's last run had a search for lower electronic states, and a free spin unless a note says otherwise. A hybrid gives the oxide the widest gap of these, and is the least suited to the metal. The learned potential PET-MAD relaxed 8 starts at this site. r²SCAN relaxed 1 of the resulting forms and the unrelaxed site, and then the lowest with its ions moved as for a higher and a lower charge. HSE06 began from r²SCAN's lowest, from any near rival of another charge, from the unrelaxed site, and with those moves if a level lay near the Fermi level. Before r²SCAN's lowest form was chosen, another learned potential relaxed 64 distortions of the best so far, which gave no new form to try. The lattice is the clean stack's. Every formation energy includes r²SCAN's step to a 4×4×1 mesh, which is −0.01 eV. The oxide's band edges are its bulk's in the same functional, lined up by the potential at its inner atoms. The cell is neutral, so any charge on the defect comes from the electrodes, whose Fermi level sets it. Every value is for this cell's 7.5 × 10¹³ defects per cm², with no correction to a lone defect. Inside the oxide that density favours smaller charges, lowers a positive defect's levels and raises a negative one's. No value has vibrations or temperature.", "known_errors": "Against 10 measured barriers for electrons, in stacks with stoichiometric interfaces, HSE06 was 1.34 eV off on average (42% of their size), mostly too low. That failed our check, as it did no better between like cases than predicting no change. Against 8 measured barriers for electrons, in stacks with oxidised interfaces, HSE06 was 0.80 eV off on average (25% of their size), mostly too low. That failed our check, as it did no better between like cases than predicting no change. A defect's shift of the barrier had the measured sign in 9 of 9 cases in HSE06, as a median over sites, though 7 of those medians were under 0.1 eV. No formation energy or size of a shift was checked. Where this model's barriers differ from a real gate's, a defect inside the oxide can take another charge there, and its energy differs by about its charge times that. In r²SCAN, doubling the cell's area (at one k-point) lowered the formation energies of charged defects inside the oxide by 0.07 to 0.21 eV in HfO₂ (four cases, averaging 3.5% of their mean size) and by 0.4 to 0.5 eV in SiO₂ (three, 23%). It moved two in amorphous Al₂O₃ by −0.1 and +0.7 eV, the second of which had rebuilt the small cell's glass, and two at an interface by up to 0.06 eV. A harder search, from other random starts, agreed within 0.02 eV in 22 of 23 sampled cases, and lowered one O vacancy in a glass by 1.4 eV (23%). Both used only PET-MAD. Further starts from another learned potential lowered 5 of 50 cases by over 0.1 eV, by a median of 0.4 eV (19%) and up to 4.8, and the method says whether this case had those. No search annealed, so a lower form can still be missed, above all in a glass.", "notes": ["In HSE06 and r²SCAN the bonding also changed over 5 Å from the defect (15 bonds), which is particular to this model, and the bands' shifts include that dipole. Atoms there moved by up to 0.8 Å, so in another cell the energy could differ by half an eV or more."], "conventions": "A formation energy exchanges atoms with O₂ molecules. Edges and peaks count from the Fermi level, and the near atoms' places from the defect, with z rising through the oxide from interface 1 to 2. The barrier runs from the Fermi level to the oxide's conduction edge, and HSE06's is for its own relaxed stack. The bands' shift fades towards a far electrode because the two are shorted. A peak is one in the density of Kohn–Sham states on the oxide's atoms near the defect, between −5 and +2.8 eV, and isn't a charge transition level. An orbital of both spins that lay wholly on those atoms would count as two states. The defect's charge state counts from the clean site, and is inferred from the count of electrons, the spin and the electrode's gain of Bader electrons, where those agree. Other charge states are given if they were found within 0.7 eV in r²SCAN, or 0.35 in HSE06. The electrode's gain is a tenth to four fifths of the charge, since the oxide's polarisation offsets part of it, and its outer layer can take part. The energy of moving this site's O atom elsewhere is the vacancy's formation energy plus that of the O in its new place, in a separate cell with r²SCAN's structure, so the two don't interact. A negative scavenging energy means that the electrode's interior would take it. An O that is added at the interface often takes another's site and pushes that one along it or into the oxide, so its energy depends on this model's structure.", "the_site_in_the_clean_stack_in_r²SCAN": [{"atom": "O174", "bonds_angstrom": ["Hf 2.04", "Zr 2.13", "Hf 2.16"], "bader_charge": -1.36}], "formation_energy_eV": {"HSE06": 5.47, "LAK": 5.72, "r²SCAN": 5.75}, "inferred_charge_state": {"HSE06": "+2", "LAK": "+2", "r²SCAN": "+2"}, "other_charge_states_found_eV_higher": {"LAK": {"+1": 0.52}, "r²SCAN": {"+1": 0.51}}, "scavenging_energies_eV": {"between the electrode's inner atoms": {"HSE06": 5.76, "LAK": 6.02, "r²SCAN": 5.64}}, "moving_its_O_to_the_nearer_interface_eV": {"HSE06": 2.42, "LAK": 2.82, "r²SCAN": 2.5}, "electron_barrier_of_the_clean_interface_eV": {"HSE06": 2.02, "LAK": 1.74, "r²SCAN": 1.69}, "agreement_of_the_functionals": {"formation_energy": "the same sign in all, with a spread of 0.28 eV, or 5% of its mean size"}, "relaxed_structure": {"HSE06": {"bonds_angstrom": {"Hf185": {"O194": 2.03, "O204": 2.03, "O197": 2.04, "O167": 2.12, "O173": 2.19, "O163": 2.25, "O203": 2.64}, "Zr154": {"O144": 2.01, "O130": 2.05, "O164": 2.08, "O133": 2.16, "O143": 2.16, "O160": 2.24}, "Hf184": {"O195": 2.0, "O203": 2.03, "O175": 2.03, "O160": 2.08, "O166": 2.2, "O190": 2.27, "O205": 2.76}}, "distances_across_the_vacancy_angstrom": {"Zr154–Hf184": {"now": 3.89, "clean": 3.44}, "Hf185–Zr154": {"now": 4.15, "clean": 3.71}, "Hf185–Hf184": {"now": 4.12, "clean": 3.76}}, "new_bonds_between_host_atoms_angstrom": {"W13–O256": 2.22, "Zr151–O170": 2.74, "Zr153–O172": 2.76, "Hf184–O205": 2.76, "Hf185–O203": 2.64, "Zr209–O238": 2.44, "Zr210–O229": 2.32, "Zr211–O230": 2.41, "Zr212–O231": 2.4, "Zr213–O232": 2.43, "Zr215–O234": 2.18, "Zr216–O235": 2.53, "Zr218–O237": 2.53, "Hf241–O273": 2.38, "Hf244–O258": 2.4, "Hf245–O269": 2.23, "Hf248–O253": 2.37}, "broken_bonds_angstrom": {"W4–O254": 2.83, "O198–Zr210": 3.02, "O220–Hf241": 3.09, "O234–Hf244": 2.87, "Hf242–O255": 2.99}, "largest_move_of_a_host_atom_angstrom": {"within 5 Å": 0.81, "beyond": 0.81}, "near_atoms_angstrom": {"O160": [-1.47, 1.54, -0.45], "O203": [0.71, 0.7, 2.01], "Zr154": [-1.32, -0.17, -1.89], "Hf185": [1.17, -1.72, 1.05], "O173": [-0.63, -2.24, -0.08], "Hf184": [-0.05, 2.22, 0.9], "O143": [0.47, 0.92, -2.43], "O163": [2.55, -0.62, -0.35], "O175": [1.71, 2.09, -0.11], "O164": [-2.73, -0.74, -0.47], "O204": [-0.24, -1.61, 2.51], "Zr155": [2.38, 1.01, -1.71], "O144": [-0.2, -1.68, -2.62], "O190": [-1.81, 1.45, 2.1], "Hf181": [-3.34, 0.76, 0.85], "Zr214": [-1.01, 0.06, 3.46], "O167": [1.79, -3.16, -0.38], "O194": [2.74, -1.12, 2.19], "O130": [-2.01, 1.39, -3.03], "O166": [-0.27, 3.97, -0.4], "O197": [1.48, -3.42, 2.13], "O195": [-0.43, 3.71, 2.18], "O133": [-2.91, -1.06, -3.04], "O205": [2.13, 3.07, 2.38]}}, "r²SCAN": {"bonds_angstrom": {"Hf185": {"O204": 2.03, "O194": 2.04, "O197": 2.07, "O167": 2.13, "O173": 2.2, "O163": 2.26, "O203": 2.49}, "Zr154": {"O144": 2.02, "O130": 2.08, "O164": 2.08, "O133": 2.16, "O143": 2.17, "O160": 2.25, "O173": 2.78}, "Hf184": {"O195": 2.01, "O175": 2.02, "O203": 2.03, "O160": 2.07, "O166": 2.2, "O190": 2.29, "O205": 2.66}}, "distances_across_the_vacancy_angstrom": {"Zr154–Hf184": {"now": 3.9, "clean": 3.44}, "Hf185–Zr154": {"now": 4.11, "clean": 3.72}, "Hf185–Hf184": {"now": 4.07, "clean": 3.76}}, "new_bonds_between_host_atoms_angstrom": {"W13–O256": 2.24, "Zr151–O170": 2.7, "Zr153–O172": 2.75, "Zr154–O173": 2.78, "Hf184–O205": 2.66, "Hf185–O203": 2.49, "Zr209–O238": 2.47, "Zr210–O229": 2.33, "Zr211–O230": 2.41, "Zr212–O231": 2.44, "Zr213–O232": 2.48, "Zr215–O234": 2.19, "Zr216–O235": 2.56, "Zr218–O237": 2.55, "Hf241–O273": 2.38, "Hf243–O252": 2.8, "Hf244–O258": 2.37, "Hf245–O269": 2.23, "Hf248–O253": 2.36}, "broken_bonds_angstrom": {"W4–O254": 2.73, "O198–Zr210": 2.89, "O220–Hf241": 3.09, "O234–Hf244": 2.91}, "largest_move_of_a_host_atom_angstrom": {"within 5 Å": 0.81, "beyond": 0.78}}}, "other_minima_without_the_electronic_search": {"HSE06": [{"eV_higher": 0.51, "spin_in_the_oxide_muB": 1.0}, {"eV_higher": 0.92}], "r²SCAN": [{"eV_higher": 0.51, "spin_in_the_oxide_muB": 1.0}]}, "electrons": {"HSE06": {"oxide_edges_nearest_the_defect_in_the_clean_stack_eV": {"valence": -3.72, "conduction": 1.85}, "those_edges_as_the_layer_of_defects_shifts_them_eV": {"valence": -3.73, "conduction": 1.83}, "peaks_that_it_adds_in_that_gap": [{"eV": 1.65, "state": "empty", "states_on_the_near_atoms": 1.3, "mostly_on": ["Zr154", "Hf185", "O173"]}], "bader_electrons_gained_by_the_electrode": 0.85, "bader_charges": {"Hf185": 2.75, "Zr154": 2.71, "Hf184": 2.74}, "their_changes_from_the_clean_stack": {"Hf185": -0.04, "Zr154": -0.04, "Hf184": -0.04}, "spin_on_the_near_atoms_muB": 0.0, "shift_of_the_oxide's_bands_eV_by_distance_from_that_interface": {"4 Å": -0.12, "6 Å": 0.01, "9 Å": -0.02, "12 Å": 0.02, "15 Å": 0.0}}, "LAK": {"oxide_edges_nearest_the_defect_in_the_clean_stack_eV": {"valence": -3.06, "conduction": 1.51}, "those_edges_as_the_layer_of_defects_shifts_them_eV": {"valence": -3.12, "conduction": 1.46}, "peaks_that_it_adds_in_that_gap": [{"eV": 1.25, "state": "empty", "states_on_the_near_atoms": 1.1, "mostly_on": ["Zr154", "O173", "Hf185"]}], "bader_electrons_gained_by_the_electrode": 0.85, "bader_charges": {"Hf185": 2.75, "Zr154": 2.69, "Hf184": 2.75}, "their_changes_from_the_clean_stack": {"Hf185": -0.03, "Zr154": -0.04, "Hf184": -0.04}, "spin_on_the_near_atoms_muB": 0.0, "shift_of_the_oxide's_bands_eV_by_distance_from_that_interface": {"4 Å": -0.14, "6 Å": -0.04, "9 Å": -0.05, "12 Å": 0.01, "15 Å": 0.0}}, "r²SCAN": {"oxide_edges_nearest_the_defect_in_the_clean_stack_eV": {"valence": -2.97, "conduction": 1.48}, "those_edges_as_the_layer_of_defects_shifts_them_eV": {"valence": -3.02, "conduction": 1.43}, "peaks_that_it_adds_in_that_gap": [{"eV": 1.28, "state": "empty", "states_on_the_near_atoms": 1.0, "mostly_on": ["Zr154", "O173", "Hf185"]}], "bader_electrons_gained_by_the_electrode": 0.81, "bader_charges": {"Hf185": 2.71, "Zr154": 2.66, "Hf184": 2.7}, "their_changes_from_the_clean_stack": {"Hf185": -0.03, "Zr154": -0.04, "Hf184": -0.03}, "spin_on_the_near_atoms_muB": 0.0, "shift_of_the_oxide's_bands_eV_by_distance_from_that_interface": {"4 Å": -0.12, "6 Å": -0.04, "9 Å": -0.05, "12 Å": 0.02, "15 Å": 0.01}}}, "run_times": ["search of the defect's forms with the learned potential PET-MAD, 3 runs (273 to 275 atoms): 180 to 685 s each on 16 vCPUs (AMD EPYC).", "relaxation with r²SCAN, 19 runs (273 to 275 atoms): 97 to 1,885 s each on 32 vCPUs (AMD EPYC, Intel Xeon).", "single point with r²SCAN, 9 runs (273 to 275 atoms): 321 to 2,009 s each on 32 vCPUs (AMD EPYC, Intel Xeon).", "relaxations with a learned potential, and not DFT, 3 runs (273 to 275 atoms): 10 to 13 s each on one shared H100.", "single point with HSE06, 5 runs (273 to 275 atoms): 216 to 420 s each on one H200.", "relaxation with HSE06 (274 atoms): 59 s on one H100.", "relaxation with HSE06, 5 runs (273 to 274 atoms): 53 to 198 s each on one H200.", "single point with LAK, 5 runs (273 to 275 atoms): 2,331 to 4,591 s each on 32 vCPUs (AMD EPYC, Intel Xeon).", "survey of an interstitial's places with the learned potential PET-MAD, 2 runs (275 atoms): 185 to 236 s each on 16 vCPUs (AMD EPYC).", "single point with PBEsol, 3 runs (274 to 275 atoms): 509 to 1,159 s each on 32 vCPUs (AMD EPYC, Intel Xeon)."]}